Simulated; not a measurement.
{"formula": "LaNi3Cu9", "space_group": "C2/m", "property": "orbital make-up of the electronic states", "method": {"name": "r²SCAN, with Löwdin's projections of the states", "program": "our DFT code", "known_error": "In our tests on 61 crystals, our DFT code and VASP agreed within 0.05 eV on a centre and 1 point on a share nine times in ten, but another choice of orbitals often changes a share by 10 to 60% of itself, and typically moves a centre by 0.1 eV, or by 0.3 for an early metal's d and 0.7 for a metal's p."}, "notes": ["Our DFT code projects the states on free atoms' orbitals, made orthogonal by Löwdin's method, and our own script averages over energy, so counts and shares are approximate.", "A shell's centre is the mean energy of the middle 80% of its filled states, over all its element's atoms, and its marks are the means around their 10% and 90% points. Its count includes its share of the bonds, so a formally empty shell has one too.", "Energies are from the Fermi level, and states are counted down to −12 eV, or −17 for La 5d. A shell may have gaps between its marks, so its centre is a mean and needn't be a level. Weight in a distant band can pull a mark far out, and the centre too.", "Densities of states are of both spins, and are converged to about 5%, except beside narrow peaks and in dips. Those at the Fermi level are averaged over about 0.1 eV, so beside a steep edge they take in its tail.", "The rest of the states lies in shells that aren't named, such as most elements' outer s, or in no orbital, as between the atoms. Most metals' empty p shells aren't projected on, so their neighbours' counts and shares take in part of that weight.", "The d shell of La is wide enough to take in part of the neighbours' states, so its weight in the filled states and at the Fermi level can be too high.", "The f shell of La is empty in the free atom, so its count is mixed in from other states, and its weight in the filled states and at the Fermi level depends much on the projection."], "values": {"filled_shells": {"La 5d": {"electrons_per_atom": 2.5, "centre_eV": -3.22, "lower_mark_eV": -5.7, "upper_mark_eV": -0.8}, "La 4f": {"electrons_per_atom": 0.2, "centre_eV": -2.26, "lower_mark_eV": -4.3, "upper_mark_eV": -0.4}, "Ni 3d": {"electrons_per_atom": 9.0, "centre_eV": -1.67, "lower_mark_eV": -3.7, "upper_mark_eV": -0.6}, "Cu 3d": {"electrons_per_atom": 9.8, "centre_eV": -3.07, "lower_mark_eV": -4.4, "upper_mark_eV": -1.7}}, "states_at_the_fermi_level_per_eV_per_atom": 0.45, "mean_states_per_eV_per_atom_in_ranges_from_the_fermi_level": {"−1.5 to 0 eV": 1.22, "−0.3 to 0 eV": 0.48, "0 to 0.3 eV": 0.47, "0 to 1.5 eV": 0.44}, "shares_at_the_fermi_level_percent": {"Ni 3d": 35, "Cu 3d": 17, "La 5d": 9, "La 4f": 1, "the rest": 39}, "states_at_the_fermi_level_per_eV_per_atom_of_its_element": {"La 5d": 0.52, "La 4f": 0.081, "Ni 3d": 0.69, "Cu 3d": 0.11}}, "structure": {"cell": {"a": 4.807, "b": 11.888, "c": 6.318, "beta": 110.68}, "sites": [["La", "2a", 0, 0, 0], ["Ni", "2c", 0, 0, 0.5], ["Ni", "4e", 0.25, 0.25, 0], ["Cu", "2d", 0, 0.5, 0.5], ["Cu", "8j", 0.1132, 0.3831, 0.2318], ["Cu", "8j", 0.1606, 0.1786, 0.3534]], "relaxed_in": "r²SCAN", "starting_structure": "a calculated one from the Alexandria database"}, "ground_state": {"method": "r²SCAN", "program": "our DFT code", "energy_above_hull_meV_per_atom": 40, "magnetic_order": "none"}, "notes_on_the_results": {"notes": ["Within 1.5 eV of the Fermi level the density of states, per eV and atom and averaged over about 0.1 eV, is highest (2.04) at −1.10 eV. Within 1.5 eV of the Fermi level it is lowest (0.31) at +0.80 eV."]}, "run_times": {"this_property": ["Our DFT code, r²SCAN single point with density of states (13 atoms, 486 k-points, 2,816-point k-mesh for the density of states): 2.6 min on 16 vCPUs (Intel Xeon)."]}}